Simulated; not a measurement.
{"formula": "Pd", "space_group": "Fm-3m", "property": "relaxed structure and ground state", "method": {"name": "PBE0", "program": "dft", "in_general": "The crystal is relaxed with density functional theory in a plane-wave PAW code, using PBE0, a hybrid functional with a quarter of exact exchange, with spin. DFT starts from a learned potential's guess (PET-MAD or PET-OMat) where that lies near the starting structure, and from the starting structure too where the guess goes far. A few collinear magnetic orders are tried wherever a moment survives, and the relaxation keeps the starting symmetry unless such an order lowers it. All this is at 0 K, for perfectly ordered crystals, without zero-point energy, spin–orbit coupling, a Hubbard U or long-range dispersion forces. Here r²SCAN relaxes each crystal first and searches its magnetic orders. PBE0 then relaxes it again on a coarser k-mesh, and its energy is corrected to the usual mesh by the change that r²SCAN shows between the two. In HSE06, where we tested it, that leaves an error of about 2 meV per atom in an insulator, and up to 20 in a metal. Where both functionals give a crystal no moments and a gap of over 0.15 eV, and r²SCAN shows that the coarser mesh displaces its structure, that is corrected in the same way.", "caveats": ["In a magnetic alloy or element, PBE0 has several states of the d orbitals, and one of lower symmetry may lie below this one. In our tests in HSE06 one did in four of eight such metals, by 0.04 to 0.21 eV per atom."]}, "notes": ["In a magnetic alloy or element, PBE0 has several states of the d orbitals, and one of lower symmetry may lie below this one. In our tests in HSE06 one did in four of eight such metals, by 0.04 to 0.21 eV per atom.", "PBE0 began from r²SCAN's result, and ran on a coarser k-mesh. Its energy is corrected to the usual mesh by the change that r²SCAN shows between the two, which in a metal leaves it uncertain by 5 to 20 meV per atom."], "structure": {"cell": {"a": 3.914}, "sites": [["Pd", "4a", 0, 0, 0]], "relaxed_in": "PBE0", "starting_structure": "a measured one from the Crystallography Open Database", "before_relaxation": {"space_group": "Fm-3m", "cell": {"a": 3.893}, "sites": [["Pd", "4a", 0, 0, 0]]}}, "values": {"volume_Å3_per_atom": 14.99, "density_g_per_cm3": 11.79, "formation_energy_eV_per_atom": 0.0, "band_gap_eV": 0.0, "magnetic_order": "ferromagnetic", "net_spin_moment_μB_per_formula_unit": 0.47, "largest_atomic_spin_moment_μB": 0.51}, "measured": ["Measured at an unlisted temperature: a = 3.890 Å (Wyckoff, Crystal Structures, volume 1, 1963; COD 9008478). The relaxed volume is 1.9% larger.", "The calculation began from the structure of COD 9009820 (Ellner, Journal of the Less Common Metals, 1981, doi:10.1016/0022-5088(81)90140-5)."], "notes_on_the_results": {"notes": ["Relaxed Pd: space group Fm-3m, 1 atom in the primitive cell, 14.99 Å³ per atom, 11.79 g/cm³", "Neighbours: Pd has 12 Pd at 2.77 Å [cuboctahedron].", "Formation energy: 0.000 eV per atom, from fcc Pd (space group Fm-3m, ferromagnetic in the lowest state that our search found in PBE0, unlike the real metal).", "Magnetism: ferromagnetic, with a net moment of 0.47 μB per formula unit (μ₀M = 0.363 T). The moments within atomic spheres, whose radii are about 0.4 of each atom's shortest bond and so grow with it, are Pd 0.51 μB. This order is the lowest that a search in r²SCAN found from seven collinear starts. In r²SCAN itself, the best order with opposed spins lies 11.7 meV per Pd above parallel spins.", "r²SCAN had relaxed the crystal to 14.97 Å³ per atom.", "Band gap (PBE0): none, so it is a metal."]}, "run_times": {"this_calculation": ["r²SCAN single point, 11 runs: from 3 s (1 atom, 14×14×14 k-mesh, spin-polarised) to 10 s (4 atoms, 1,024 k-points, spin-polarised, light settings) on 4 vCPUs, summing to 68 s.", "r²SCAN relaxation, 3 runs (1 atom): from 6 s (24×24×24 k-mesh, 6 steps) to 12 s (24×24×24 k-mesh, spin-polarised, 4 steps) on 4 vCPUs (AMD EPYC), summing to 25 s.", "PBE0 single point, 3 runs (1 atom, 14×14×14 k-mesh): from 18 s to 57 s (spin-polarised) on 16 vCPUs (AMD EPYC), summing to 1.9 min.", "PBE0 relaxation (1 atom, 14×14×14 k-mesh, spin-polarised, 4 steps): 3.9 min on 16 vCPUs (Intel Xeon).", "Together these used 99 vCPU-minutes."]}}